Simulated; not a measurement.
{"material": "amorphous SiO₂/largely crystalline HfO₂ with an oxide layer of 75% Mo and 25% Ba", "family": "dipole layers between amorphous silica and largely crystalline hafnia", "design": {"dopant": "Mo", "codopant": "Ba", "share": 25}, "added_cations_1e14_per_cm2": {"Ba": 1.81, "Mo": 5.44}, "method": "Learned potentials made this structure. NEP89 quenched the two films, and PET-MAD relaxed them, and then, with every mass set to 25 u, melted the middle of the stack at 5000 K, held it at 3200 K for 4.5 ps, cooled it to 1400 K in 9 ps and then to 100 K, and relaxed it. r²SCAN at 500 eV (PAW, Γ point, dipole correction) then relaxed it for up to 12 steps, towards 0.12 eV/Å. Atoms tagged 0 stayed where the potentials put them, and those tagged 2 moved as one body. The undoped stacks' and crystalline oxides' values were calculated beforehand in the DFT code, with the same PAW files. A threshold shift is the vacuum step of a blank, which is the same stack with a layer of HfO₂, less this stack's.", "check_against_measurements": "This method missed its check: for six elements, differences between mean shifts were 0.32 V off, where 0.25 was allowed and predicting no change gives 0.44. That supports a large change's direction, and not its size. The other quantities are unchecked. No measured shift was compared for Ba. No measured shift was compared for Mo.", "limits": "There is no silicon channel, gate metal or fixed charge, and the layer was put at the interface by hand. The potentials have no explicit long-range electrostatics. PET-MAD's energies favour large dipoles more than r²SCAN's do, so it probably exaggerates differences between layers. The slab's free faces can set its gap. The melt's height is fixed by an assumed volume for each oxide, which the added thickness mostly repeats.", "note": "This is one small glass. Its step scatters from glass to glass by 0.6 to 1.2 V, depending on the layer, so only the mean of many is a prediction. A state's shares are as the DFT code divides it among the atoms, and another division would give other shares.", "zero_of_the_shifts": "The blank only adds HfO₂ to HfO₂, which should shift nothing, yet its vacuum step lies 0.26 ± 0.05 V from that of the stack with no layer, for an unknown cause. So the zero of these shifts is unsure by about that much, and those from the blank were mostly more negative than the measured ones.", "threshold_shift_of_all_cells_V": {"mean": -0.727, "standard_error": 0.089, "cells": 125, "mean_from_the_stack_with_no_layer": -0.458}, "r2SCAN": {"vacuum_step_hafnia_less_silica_eV": -1.213, "slab_gap_eV": 2.759, "highest_filled_state_shares": {"Si": 0.03, "O": 0.95, "Hf": 0.0, "Mo": 0.01, "Ba": 0.01}, "lowest_empty_state_shares": {"Si": 0.0, "O": 0.36, "Hf": 0.05, "Mo": 0.59, "Ba": 0.0}, "threshold_shift_V": -0.808, "largest_force_left_eV_per_angstrom": 0.896, "dopants": {"Ba": {"effective_coordination_number": 5.8, "oxygen_bond_angstrom": 2.735, "share_of_its_oxygens_on_Si": 0.15, "share_of_its_oxygens_on_Hf": 0.38}, "Mo": {"effective_coordination_number": 3.96, "oxygen_bond_angstrom": 1.788, "share_of_its_oxygens_on_Si": 0.12, "share_of_its_oxygens_on_Hf": 0.42}}, "Si_O_Si_bridges": 46, "oxygens_on_one_Si": 4, "O_O_bonds": 0}, "structure_from_the_learned_potentials": {"cell_angstrom": [10.5, 10.5, 31.0], "elements": "Si O O Si O O Si O O O O O O O O O O O Si Si O Si O O O O Si Si O O Si O O Si Si O Si O Si Si O O O O Si Si O O O O O O O Si Si O O O Si Si Si O O Si O O O Si O O O Si O Hf Hf O Hf O O O Hf O O Hf O O O O O O Hf Hf Hf O O O O Hf O Hf Hf O O Hf Hf O O Hf O Hf Hf O Hf O Hf O Hf O O O O O Hf O O Hf O O O Hf O O O O O O O O O O O Hf O Hf O O Mo O O O Mo Mo O O O O O O O Mo O O O Mo O O O O Ba Mo O Ba", "tags": "1101100101110010011011110110010001000101000001111001001000110110100010101112221221122122211212112222111212211222211211112211221211212112212211121111111111111111111111111111", "positions_angstrom": [[4.139, 9.719, 11.684], [3.466, 6.758, 9.933], [6.627, 9.704, 5.597], [9.439, 1.102, 11.092], [7.87, 6.492, 12.25], [6.718, 4.893, 7.791], [4.509, 2.993, 8.504], [5.892, 2.908, 9.343], [7.6, 8.615, 7.889], [0.089, 0.609, 12.188], [5.321, 5.855, 11.592], [7.024, 9.648, 10.301], [5.556, 5.339, 5.454], [1.045, 4.351, 6.115], [4.095, 9.821, 10.071], [8.348, 3.036, 8.454], [1.243, 9.675, 5.728], [7.456, 4.676, 10.413], [1.792, 4.597, 12.316], [0.204, 8.68, 6.505], [4.156, 8.158, 12.075], [7.006, 10.151, 11.839], [2.809, 10.457, 12.27], [0.58, 4.553, 13.322], [4.457, 6.346, 7.574], [8.003, 0.978, 11.853], [3.907, 6.661, 11.487], [7.862, 9.688, 6.674], [9.864, 2.401, 6.418], [1.428, 4.21, 10.77], [4.021, 10.445, 8.614], [7.293, 3.114, 6.006], [2.915, 6.08, 5.481], [0.868, 2.888, 10.057], [3.371, 5.82, 8.636], [4.822, 3.277, 6.925], [7.117, 3.914, 9.035], [9.592, 0.203, 9.753], [1.555, 5.878, 6.37], [6.85, 6.023, 11.088], [3.652, 4.265, 9.054], [3.831, 10.454, 5.493], [1.917, 5.953, 7.952], [3.85, 1.557, 8.703], [6.113, 4.17, 6.452], [1.488, 0.239, 11.397], [6.794, 7.104, 9.883], [7.549, 9.038, 12.863], [5.47, 10.488, 12.218], [1.891, 1.73, 6.346], [5.171, 9.845, 7.632], [1.707, 1.527, 10.423], [8.015, 0.734, 7.163], [0.844, 2.901, 6.851], [8.124, 7.61, 13.404], [9.223, 9.119, 5.996], [2.683, 10.059, 7.778], [0.941, 3.118, 8.464], [10.347, 9.245, 9.602], [7.648, 8.393, 9.483], [2.395, 0.167, 6.292], [2.706, 5.948, 12.278], [4.303, 8.974, 16.895], [8.362, 2.306, 6.984], [1.139, 9.363, 10.573], [4.749, 7.971, 5.575], [0.517, 7.113, 6.113], [4.431, 6.442, 5.959], [9.194, 8.175, 9.998], [0.293, 8.938, 8.112], [9.862, 2.62, 10.714], [5.069, 9.499, 6.033], [7.876, 1.904, 16.139], [5.98, 2.117, 21.428], [6.801, 2.636, 17.682], [3.558, 9.14, 23.727], [4.675, 7.391, 24.015], [6.04, 0.388, 25.488], [10.116, 7.384, 21.902], [3.556, 5.645, 23.727], [4.673, 0.39, 24.013], [10.353, 5.621, 19.969], [5.148, 6.588, 15.91], [7.338, 9.134, 25.116], [3.558, 2.142, 23.725], [2.2, 4.003, 21.076], [8.808, 5.637, 23.727], [6.084, 2.134, 23.529], [8.482, 0.384, 25.538], [7.457, 7.106, 14.77], [8.832, 0.321, 16.844], [2.09, 9.138, 25.12], [5.917, 5.522, 21.292], [3.234, 3.892, 25.539], [2.661, 0.87, 17.172], [10.261, 3.93, 21.954], [8.482, 3.883, 25.537], [4.672, 3.893, 24.013], [8.487, 7.386, 25.544], [7.335, 2.133, 25.114], [6.02, 9.293, 21.354], [9.694, 10.464, 14.887], [8.53, 4.933, 15.713], [2.087, 2.14, 25.115], [9.152, 7.374, 20.075], [0.791, 3.891, 25.489], [8.809, 9.134, 23.726], [1.138, 9.165, 21.453], [7.321, 0.603, 21.4], [9.926, 7.386, 24.019], [9.922, 3.885, 24.014], [0.838, 9.129, 23.536], [7.338, 5.635, 25.116], [7.939, 0.825, 18.6], [8.912, 0.222, 20.288], [3.239, 7.393, 25.546], [0.982, 2.082, 21.34], [0.0, 1.452, 17.428], [7.166, 9.457, 16.829], [4.866, 0.392, 21.898], [6.086, 9.132, 23.532], [6.046, 7.386, 25.489], [3.665, 3.679, 19.649], [4.781, 3.817, 21.874], [6.041, 3.889, 25.487], [2.087, 5.641, 25.119], [5.282, 7.417, 21.795], [0.834, 2.134, 23.531], [0.296, 6.792, 15.989], [1.151, 5.702, 21.484], [6.085, 5.636, 23.531], [5.435, 9.466, 19.395], [0.835, 5.634, 23.533], [8.162, 3.727, 18.559], [5.378, 1.052, 17.314], [3.233, 0.392, 25.538], [8.807, 2.133, 23.723], [7.736, 5.993, 20.55], [0.796, 7.385, 25.494], [0.792, 0.39, 25.489], [7.82, 8.823, 20.515], [8.917, 4.078, 20.324], [7.295, 3.67, 21.401], [9.923, 0.385, 24.014], [2.075, 0.372, 21.332], [6.052, 4.738, 14.018], [2.912, 3.448, 14.713], [8.912, 6.746, 18.067], [1.9, 2.15, 19.416], [2.101, 7.417, 21.082], [1.677, 2.154, 17.571], [5.592, 9.839, 17.619], [4.634, 5.395, 19.725], [2.919, 3.751, 17.795], [10.312, 9.173, 19.869], [4.284, 2.587, 15.181], [10.14, 0.324, 21.943], [1.644, 9.0, 15.014], [2.843, 3.391, 12.854], [6.447, 5.56, 15.44], [0.262, 4.481, 17.478], [9.702, 7.9, 13.741], [1.459, 2.741, 15.6], [9.702, 5.683, 16.855], [10.013, 9.042, 16.933], [5.361, 2.542, 19.509], [9.79, 2.131, 20.202], [3.065, 5.105, 15.164], [2.964, 6.623, 17.186], [10.475, 8.841, 15.2], [6.167, 4.273, 16.753], [9.467, 2.858, 14.139]]}, "structure_after_r2SCAN": {"cell_angstrom": [10.5, 10.5, 31.0], "elements": "Si O O Si O O Si O O O O O O O O O O O Si Si O Si O O O O Si Si O O Si O O Si Si O Si O Si Si O O O O Si Si O O O O O O O Si Si O O O Si Si Si O O Si O O O Si O O O Si O Hf Hf O Hf O O O Hf O O Hf O O O O O O Hf Hf Hf O O O O Hf O Hf Hf O O Hf Hf O O Hf O Hf Hf O Hf O Hf O Hf O O O O O Hf O O Hf O O O Hf O O O O O O O O O O O Hf O Hf O O Mo O O O Mo Mo O O O O O O O Mo O O O Mo O O O O Ba Mo O Ba", "tags": "1101100101110010011011110110010001000101000001111001001000110110100010101112221221122122211212112222111212211222211211112211221211212112212211121111111111111111111111111111", "positions_angstrom": [[4.134, 9.698, 11.669], [3.501, 6.708, 9.966], [6.627, 9.704, 5.597], [9.435, 1.072, 11.098], [7.972, 6.525, 12.189], [6.718, 4.893, 7.791], [4.509, 2.993, 8.504], [5.891, 2.912, 9.341], [7.6, 8.615, 7.889], [0.101, 0.599, 12.178], [5.392, 5.865, 11.679], [7.022, 9.624, 10.306], [5.556, 5.339, 5.454], [1.045, 4.351, 6.115], [4.103, 9.79, 10.053], [8.348, 3.036, 8.454], [1.243, 9.675, 5.728], [7.473, 4.672, 10.41], [1.901, 4.46, 12.369], [0.204, 8.68, 6.505], [4.122, 8.138, 12.077], [6.984, 10.126, 11.846], [2.819, 10.47, 12.225], [0.745, 4.394, 13.433], [4.457, 6.346, 7.574], [8.008, 0.931, 11.868], [3.946, 6.618, 11.524], [7.862, 9.688, 6.674], [9.864, 2.401, 6.418], [1.448, 4.139, 10.827], [4.021, 10.445, 8.614], [7.293, 3.114, 6.006], [2.915, 6.08, 5.481], [0.862, 2.861, 10.058], [3.371, 5.82, 8.636], [4.822, 3.277, 6.925], [7.117, 3.914, 9.035], [9.579, 0.168, 9.761], [1.555, 5.878, 6.37], [6.894, 6.026, 11.092], [3.652, 4.265, 9.054], [3.831, 10.454, 5.493], [1.917, 5.953, 7.952], [3.85, 1.557, 8.703], [6.113, 4.17, 6.452], [1.485, 0.215, 11.374], [6.779, 7.084, 9.869], [7.439, 8.976, 12.869], [5.452, 10.48, 12.204], [1.891, 1.73, 6.346], [5.171, 9.845, 7.632], [1.685, 1.483, 10.373], [8.015, 0.734, 7.163], [0.844, 2.901, 6.851], [8.28, 7.663, 13.314], [9.223, 9.119, 5.996], [2.683, 10.059, 7.778], [0.941, 3.118, 8.464], [10.338, 9.215, 9.606], [7.639, 8.374, 9.479], [2.395, 0.167, 6.292], [2.802, 5.822, 12.324], [4.708, 8.703, 16.859], [8.362, 2.306, 6.984], [1.13, 9.327, 10.575], [4.749, 7.971, 5.575], [0.517, 7.113, 6.113], [4.431, 6.442, 5.959], [9.186, 8.139, 9.981], [0.293, 8.938, 8.112], [9.848, 2.591, 10.703], [5.069, 9.499, 6.033], [7.97, 1.972, 16.233], [6.103, 2.003, 21.501], [6.801, 2.624, 17.687], [3.62, 9.03, 23.78], [4.737, 7.282, 24.069], [6.102, 0.279, 25.542], [10.167, 7.264, 21.94], [3.618, 5.536, 23.781], [4.735, 0.281, 24.067], [10.384, 5.496, 20.004], [5.482, 6.351, 15.181], [7.401, 9.025, 25.17], [3.62, 2.033, 23.779], [2.246, 3.905, 21.171], [8.87, 5.528, 23.781], [6.146, 2.025, 23.583], [8.545, 0.275, 25.592], [7.947, 7.027, 14.752], [8.996, 0.379, 16.875], [2.152, 9.029, 25.174], [6.002, 5.418, 21.321], [3.296, 3.783, 25.593], [2.711, 0.455, 17.398], [10.309, 3.828, 22.016], [8.545, 3.774, 25.591], [4.735, 3.784, 24.067], [8.55, 7.277, 25.598], [7.397, 2.024, 25.168], [6.111, 9.188, 21.399], [9.431, 10.644, 14.782], [8.94, 4.95, 15.984], [2.149, 2.031, 25.169], [9.245, 7.285, 20.092], [0.853, 3.782, 25.543], [8.872, 9.025, 23.78], [1.204, 9.061, 21.511], [7.421, 0.499, 21.458], [9.989, 7.277, 24.072], [9.985, 3.776, 24.068], [0.9, 9.02, 23.59], [7.4, 5.526, 25.17], [8.05, 0.718, 18.638], [8.998, 0.116, 20.328], [3.301, 7.284, 25.6], [1.053, 1.975, 21.408], [0.164, 1.529, 17.514], [7.441, 9.38, 16.875], [4.959, 0.293, 21.942], [6.148, 9.023, 23.586], [6.108, 7.277, 25.543], [3.754, 3.473, 19.812], [4.832, 3.691, 21.892], [6.103, 3.78, 25.541], [2.149, 5.532, 25.173], [5.376, 7.304, 21.826], [0.896, 2.025, 23.585], [0.345, 7.194, 15.508], [1.184, 5.599, 21.541], [6.148, 5.527, 23.585], [5.619, 9.363, 19.412], [0.898, 5.525, 23.587], [8.137, 3.552, 18.698], [5.51, 0.916, 17.303], [3.296, 0.283, 25.592], [8.869, 2.024, 23.777], [7.774, 5.907, 20.474], [0.858, 7.276, 25.548], [0.854, 0.281, 25.542], [7.928, 8.716, 20.618], [8.977, 3.979, 20.393], [7.36, 3.623, 21.508], [9.986, 0.276, 24.068], [2.149, 0.258, 21.419], [7.025, 4.332, 13.957], [3.168, 3.142, 14.648], [9.308, 7.028, 17.997], [2.057, 2.033, 19.514], [2.171, 7.305, 21.232], [1.922, 1.905, 17.642], [5.849, 9.724, 17.636], [4.717, 5.227, 19.724], [3.218, 3.425, 17.859], [10.402, 9.084, 19.913], [4.604, 2.326, 14.992], [10.211, 0.218, 21.996], [1.603, 9.668, 14.464], [2.95, 3.213, 12.793], [6.927, 5.418, 15.296], [0.959, 5.238, 17.367], [9.798, 8.22, 13.426], [1.819, 2.462, 15.708], [10.134, 6.093, 16.715], [10.411, 9.366, 16.739], [5.469, 2.386, 19.586], [9.886, 2.033, 20.256], [3.369, 4.764, 15.161], [3.806, 6.151, 17.267], [10.552, 9.172, 14.914], [6.335, 4.411, 16.779], [9.295, 2.947, 14.067]]}, "run_times": ["melt and quench of 2 cells with the learned potential PET-MAD, 64 runs (172 atoms): 2,215 to 5,011 s each on 4 vCPUs (AMD EPYC, Intel Xeon).", "r²SCAN relaxation, 128 runs (172 atoms): 112 to 2,247 s each on 16 vCPUs (AMD EPYC, Intel Xeon).", "HSE06 single point, 4 runs (172 atoms): 556 to 752 s each on 16 vCPUs (AMD EPYC, Intel Xeon)."]}